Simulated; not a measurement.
{"formula": "C16H18O2", "space_group": "Fdd2", "property": "band gap", "method": {"name": "HSE06, without phonons or spin–orbit coupling, but for the values that name the coupling", "program": "dft", "known_error": "In our tests on crystals of molecules or rare-gas atoms, HSE06's gap was 2 to 4.6 eV narrower than our G₀W₀'s and 3.8 narrower than one measured band gap, though 0.3 above one edge of absorption."}, "notes": ["HSE06's band edges were sought on its k-mesh, at points where the ground state's bands lie at or near their edges, and where its own levels pointed to a narrower gap. So a place that symmetry doesn't fix is usually taken from those bands, and is only rough.", "Coordinates of k are in the reciprocal axes of the conventional cell."], "structure": {"cell": {"a": 15.108, "b": 19.649, "c": 8.575}, "sites": [["C", "16b", 0.0268, 0.1921, 0], ["C", "16b", 0.046, 0.4875, 0.2421], ["C", "16b", 0.0569, 0.3944, 0.8743], ["C", "16b", 0.0614, 0.2301, 0.1227], ["C", "16b", 0.0672, 0.3325, 0.5034], ["C", "16b", 0.0803, 0.447, 0.1206], ["C", "16b", 0.0818, 0.1755, 0.8744], ["C", "16b", 0.1012, 0.002, 0.8676], ["H", "16b", 0.0012, 0.3883, 0.7951], ["H", "16b", 0.0198, 0.243, 0.2212], ["H", "16b", 0.0553, 0.1448, 0.7803], ["H", "16b", 0.0709, 0.3855, 0.5417], ["H", "16b", 0.0746, 0.0328, 0.9616], ["H", "16b", 0.0828, 0.3443, 0.9062], ["H", "16b", 0.097, 0.3315, 0.3874], ["H", "16b", 0.1093, 0.4239, 0.8178], ["H", "16b", 0.1075, 0.3023, 0.5833], ["O", "16b", 0.0227, 0.4295, 0.0063]], "relaxed_in": "r²SCAN+rVV10", "starting_structure": "a measured one from the Crystallography Open Database"}, "values": {"band_gap_eV": 4.3, "gap_type": "indirect", "valence_top_at": "Γ", "conduction_bottom_at": "near k = (0.53, 0, 0)", "least_direct_gap_eV": 4.33, "least_direct_gap_at": "Γ", "band_gap_with_spin_orbit_eV": 4.3}, "ground_state": {"method": "r²SCAN+rVV10", "program": "dft", "energy_above_hull_meV_per_atom": 162, "band_gap_eV": 3.55, "magnetic_order": "none"}, "notes_on_the_results": {"notes": ["At their nearest, the two edges' k-points lie 0.22 Å⁻¹ apart.", "Spin–orbit coupling doesn't change the gap in r²SCAN on this structure, and so is taken not to change HSE06's."]}, "run_times": {"this_property": ["HSE06 single point with band energies (72 atoms, 12 k-points, bands at 4 k-points): 53 s on 16 vCPUs (Intel Xeon).", "r²SCAN single point, 2 runs (72 atoms): 7 s (3×3×3 k-mesh) and 18 s (75 k-points) on 16 vCPUs (AMD EPYC).", "r²SCAN single point with band energies, 3 runs (72 atoms, 3×3×3 k-mesh): from 10 s (bands at 8 k-points) to 31 s (bands at 51 k-points) on 16 vCPUs (AMD EPYC), summing to 56 s.", "r²SCAN+SOC single point with band energies (72 atoms, 3×3×3 k-mesh, with a search for the band edges over many further k-points): 2.6 min on 16 vCPUs (Intel Xeon).", "Together these used 77 vCPU-minutes.", "Of these, the runs added for a study of the band edges with spin–orbit coupling (methods run: r²SCAN, r²SCAN+SOC) used 63 vCPU-minutes.", "A calculation may also rest on runs that weren't added for it."]}}